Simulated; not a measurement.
{"formula": "BaY(BO3)2", "space_group": "R-3", "property": "magnetic moments under pressure", "method": {"name": "r²SCAN, from cells of slightly less and more volume with the shape and atoms relaxed, at 0 K", "program": "dft", "known_error": "In our tests of r²SCAN on three strongly magnetic metals, the net moment's fall with pressure was within 12% of the measured one in two of them, but three times too small in YFe₂, and in 29 crystals whose d ln m/d ln V was 1 or more, another meta-GGA found no magnetic order in half, and typically differed by a factor of two in the rest."}, "notes": ["The remaining notes are on the crystal's structure and ground state.", "r²SCAN can give a metal moments that are too large, or that the real one lacks, and can choose the wrong order."], "caution": "The crystal's structure or ground state is in some doubt; see the notes after the results.", "values": {"log_moment_slope_with_log_volume": 0.09, "hydrostatic_bulk_modulus_GPa": 71.0}, "structure": {"cell": {"a": 5.284, "c": 17.82}, "sites": [["Ba", "3a", 0, 0, 0], ["Y", "3b", 0, 0, 0.5], ["B", "6c", 0, 0, 0.2426], ["O", "18f", 0.0472, 0.4506, 0.9102]], "relaxed_in": "r²SCAN", "starting_structure": "a calculated one from the Alexandria database"}, "ground_state": {"method": "r²SCAN", "program": "dft", "energy_above_hull_meV_per_atom": 107, "magnetic_order": "ferromagnetic", "kind_of_order_is_decided_in_this_method": false}, "notes_on_the_results": {"notes": ["With 2% less and more volume (steps of 0.02 in ln V), and the shape and atoms relaxed, in the same magnetic order, the pressure changes by +1.48 and −1.36 GPa, which is a bulk modulus of 71.0 GPa. Each 1% of volume changes a by 0.11% and c by 0.77%.", "The integral of the spin density's size, which is 0.12 μB per atom, changes by −0.18% when squeezed and by +0.18% when stretched, so d ln m/d ln V is 0.09. The net moment doesn't change.", "The remaining notes are on the crystal's structure and ground state.", "The magnetic order is undecided, since a rougher run with opposed spins, which are slight within the atomic spheres, ended near or below parallel spins and wasn't followed up.", "The crystal's carriers and moments are those of holes in its anions' p bands. A functional without exact exchange spreads such holes too far, and so can a hybrid on the same symmetric structure. A real crystal would probably trap them, on single anions or in bonds between two, and not be a magnetic metal."]}, "run_times": {"this_property": ["r²SCAN relaxation in a fixed cell, 5 runs (10 atoms, 675 k-points, spin-polarised): from 16 s (1 step) to 28 s (6 steps) on 16 vCPUs (AMD EPYC), summing to 98 s."]}}